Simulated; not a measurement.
{"formula": "La2NiIr4Sn3", "space_group": "P-4m2", "property": "altermagnetism and spin splitting", "method": {"name": "r²SCAN", "program": "dft", "known_error": "Its classing of a given order agreed with a second analysis for all 137 antiferromagnets in our tests, so it is as sure as the calculated order and structure."}, "notes": ["The values leave out spin–orbit coupling.", "The remaining notes are on the crystal's structure and ground state.", "r²SCAN can give a metal moments that are too large, or that the real one lacks, and can choose the wrong order."], "caution": "The crystal's structure or ground state is in some doubt; see the notes after the results.", "structure": {"cell": {"a": 4.355, "c": 10.992}, "sites": [["La", "2g", 0, 0.5, 0.2418], ["Ni", "1a", 0, 0, 0], ["Ir", "1c", 0.5, 0.5, 0.5], ["Ir", "1d", 0, 0, 0.5], ["Ir", "2g", 0, 0.5, 0.8698], ["Sn", "1b", 0.5, 0.5, 0], ["Sn", "2g", 0, 0.5, 0.6321]], "relaxed_in": "r²SCAN", "starting_structure": "a calculated one from the Alexandria database"}, "values": {"is_altermagnet": false, "largest_spin_moment_within_a_sphere_μB": 0.6}, "ground_state": {"method": "r²SCAN", "program": "dft", "energy_above_hull_meV_per_atom": 88, "magnetic_order": "antiferromagnetic", "kind_of_order_is_decided_in_this_method": false}, "notes_on_the_results": {"notes": ["In the calculated order, spins are parallel out to 9.74 Å, and opposed in all of the Ni–Ni pairs at 10.99 Å and in all at 11.82 Å. The real crystal's pattern can be another.", "It isn't an altermagnet, since a translation takes one spin's atoms to the other's, which makes the two spins' bands the same at every k-point. None of the orders that were searched is one.", "The remaining notes are on the crystal's structure and ground state.", "The magnetic order is undecided, since the lowest states are too close to rank with confidence."]}}